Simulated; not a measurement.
{"formula": "KNa2NpI6", "space_group": "R3", "property": "magnetic ground state among collinear orders", "method": {"name": "r²SCAN+rVV10", "program": "dft", "known_error": "On compounds of Ce, Yb and the actinides in our tests, it told rightly whether a magnet has a net moment or is an antiferromagnet in 29 of 41, and gave moments to 30 of 43 that have no magnetic order."}, "notes": ["The moments are spins alone, and a site's is that within a sphere whose radius is about 0.4 of its atom's shortest bond.", "The values with spin–orbit coupling rest on a further run, with no atom moved and the spins started along c. All the others leave it out. A small change in an actinide's spin doesn't show that the coupling matters little.", "A partly filled 5f shell has several states in r²SCAN, and a calculation can end in one that is up to 0.1 eV per atom above the lowest, with another gap and another ranking of the magnetic orders.", "The moments on neptunium are the spins alone, without the orbital moment, which opposes the spin and is usually as large or larger. The real moments on neptunium, and their order, may be quite different, or they may vanish.", "r²SCAN puts the filled 5f levels of neptunium too high and the empty ones too low, so the real gap may be much wider than r²SCAN's, as it was by 1.5 to 2 eV in our tests of three dioxides."], "caution": "Some of these results are doubtful; see the notes after them.", "structure": {"cell": {"a": 8.016, "c": 22.304}, "sites": [["K", "3a", 0, 0, 0], ["Na", "3a", 0, 0, 0.1881], ["Na", "3a", 0, 0, 0.6994], ["Np", "3a", 0, 0, 0.5133], ["I", "9b", 0.0077, 0.3339, 0.1049], ["I", "9b", 0.0555, 0.7105, 0.2689]], "relaxed_in": "r²SCAN+rVV10", "starting_structure": "a calculated one from the Alexandria database"}, "values": {"magnetic_order": "ferromagnetic", "kind_of_order_is_decided_in_this_method": false, "net_moment_μB_per_formula_unit": 4.0, "magnetisation_T": 0.11, "site_moments_μB": {"Np": 3.86}, "with_spin_orbit": {"sizes_of_spin_moments_μB": {"Np": 3.73}, "net_spin_moment_μB_per_formula_unit": 3.89}, "without_it_on_the_same_k_points": {"sizes_of_spin_moments_μB": {"Np": 3.86}, "net_spin_moment_μB_per_formula_unit": 4.0}, "list_of_orders": [{"order": "parallel spins", "energy_meV_per_magnetic_atom": 0}, {"order": "spins opposed in none of the Np–Np pairs at 8.02 Å and all at 8.76 Å", "energy_meV_per_magnetic_atom": 0.1}, {"order": "spins opposed in 2/3 of the Np–Np pairs at 8.02 Å and 1/3 at 8.76 Å", "energy_meV_per_magnetic_atom": 0.1}, {"order": "spins opposed in 2/3 of the Np–Np pairs at 8.02 Å and 2/3 at 8.76 Å", "energy_meV_per_magnetic_atom": 0.3}]}, "ground_state": {"method": "r²SCAN+rVV10", "program": "dft", "energy_above_hull_meV_per_atom": 44}, "notes_on_the_results": {"notes": ["By their coarse meshes of k-points, the list's energies can be several meV off.", "The magnetic order is undecided, since the lowest states are too close to rank with confidence. One of them has opposed spins and no net moment, and the values are for another. The spins lie 8.0 Å or more apart and hardly couple, so they would be paramagnetic at all but the lowest temperatures.", "This is the lowest state found from four collinear starts. The list's distances and energies, per Np, are from rougher runs with fewer k-points, on the structure relaxed from parallel spins. With the full k-points, and relaxed only where that promised a gain, the best other state lies 0.1 meV per Np higher. The gap depends on the order: in r²SCAN+rVV10 and on the same k-points, another state, with opposed spins and no net moment, has a gap that is 0.07 eV wider."]}}